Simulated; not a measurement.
{"formula": "WO(Se2O5)(SeO3)", "space_group": "Cc", "property": "Bader charges", "method": {"name": "r²SCAN+rVV10, with Bader's analysis of the density", "program": "our DFT code", "known_error": "In our tests on over 100 crystals, our DFT code's and VASP's mean charges of an element differed by 0.01 e in the median, and by about 0.3 e at most, in perchlorates, where our DFT code's match a calculation with all the electrons."}, "notes": ["Sites are numbered by element in the order of the structure's list, and are given only where an element's atoms differ by 0.05 e or more.", "A Bader charge is not an oxidation state: in a salt it's usually smaller, and in an alloy it also counts how the atoms share the space.", "Our own script averages the atoms' charges, and gives any maximum of the density on a bond between two like atoms of a non-metal or metalloid to those atoms.", "The values leave out spin–orbit coupling.", "The remaining notes are on the crystal's structure and ground state.", "The gap in r²SCAN+rVV10 is typically 20 to 30% too narrow, by our tests."], "structure": {"cell": {"a": 13.913, "b": 6.462, "c": 9.229, "beta": 115.97}, "sites": [["W", "4a", 0, 0.2431, 0], ["Se", "4a", 0.1051, 0.1721, 0.3981], ["Se", "4a", 0.2577, 0.442, 0.8301], ["Se", "4a", 0.3685, 0.0932, 0.1154], ["O", "4a", -0.0046, 0.1898, 0.1985], ["O", "4a", 0.0242, 0.0412, 0.4697], ["O", "4a", 0.1313, 0.3199, 0.0805], ["O", "4a", 0.179, 0.0062, 0.8753], ["O", "4a", 0.2829, 0.291, 0.7115], ["O", "4a", 0.3426, 0.3411, 0.0447], ["O", "4a", 0.3391, 0.3466, 0.3734], ["O", "4a", 0.4329, 0.0146, 0.0028], ["O", "4a", 0.483, 0.1589, 0.2875]], "relaxed_in": "r²SCAN+rVV10", "starting_structure": "a calculated one from the Alexandria database"}, "values": {"mean_charges_e": {"W": 3.12, "Se": 2.12, "O": -1.05}, "charges_of_unlike_sites_e": {"Se1": 2.11, "Se2": 2.07, "Se3": 2.19, "O1": -1.06, "O2": -1.08, "O3": -0.9, "O4": -1.05, "O5": -1.04, "O6": -1.02, "O7": -1.14, "O8": -1.11, "O9": -1.09}, "mean_basin_volumes_Å3": {"W": 8.9, "Se": 14.9, "O": 14.7}}, "ground_state": {"method": "r²SCAN+rVV10", "program": "our DFT code", "energy_above_hull_meV_per_atom": 62, "magnetic_order": "none"}, "run_times": {"this_property": ["Our DFT code, r²SCAN+rVV10 single point with Bader charges (26 atoms, 108 k-points): 38 s on 16 vCPUs (AMD EPYC)."]}}